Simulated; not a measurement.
{"property": "adsorption energy", "adsorbate": "Ti(NMe2)4", "adsorbate_name": "tetrakis(dimethylamido)titanium", "adsorbate_formula": "C8H24N4Ti", "surface": "bare C54-TiSi₂(001)", "series": ["Adsorption of compounds of Ti on bare C54-TiSi₂(001), changing the ligands", "Adsorption of the compounds M(NMe2)4 on bare C54-TiSi₂(001), changing the central atom M", "Adsorption of Ti(NMe2)4 on bare silicides and aluminides, changing the compound"], "definition": "The energy of the slab with one adsorbate, less those of the relaxed clean slab and the free adsorbate, so that a negative one means binding. It has no zero-point, thermal or spin–orbit term.", "method": "Plane-wave PAW DFT, with a dipole correction and Gaussian smearing of 0.2 eV, extrapolated to none. r²SCAN+rVV10 relaxed the slabs at a cutoff of 570 eV with a shifted 2×2 mesh, and their energies are single points with a Γ-centred 3×3 mesh. rev-vdW-DF2, vdW-DF2 and optB88-vdW each relaxed the lowest structure and its references again, with no search of its own (so a looser form may be lower in it) and with the slab scaled to its own lattice, at 510 eV (570 for vdW-DF2 and optB88-vdW). The free adsorbate is in a box, at Γ with 0.01 eV of smearing, relaxed from a conformer that the learned potential OrbMol chose. The DFT code's cutoffs are the middle of a smooth edge, and its single points have its search for lower electronic states. The slab's runs have no spin, and that with the adsorbate was tested for a magnetic state.", "slab": "The slab was cut from the bulk crystal, with 4 atomic layers. The lowest 2 are held at the bulk's places. Its cell has 32 Ti and 64 Si, and one adsorbate on one side, which is 0.64 per nm².", "search": "The learned potential PET-MAD with D3 and another learned potential proposed poses from 240 starts and 48 further moves. DFT took a few steps in 10 trials, and went on to relax 4. The search was for the whole molecule, and didn't look for its reactions, whose products may lie much lower. Starts were put in contact, so a barrier may lie between the gas and a structure here.", "known_errors": "This sort of face wasn't checked against measurements. On others r²SCAN+rVV10 mostly bound small adsorbates too strongly, with mean errors of 23% for atoms, radicals and CO on bare metals, 31% for other molecules there and 41% on bare conducting compounds. Against the RPA on its own structures, on Cu, Ru, Mo and TiN, r²SCAN+rVV10 bound molecules more strongly by 0.42 eV on average (44%, in 38 cases), and atoms and radicals by 0.45 eV (12%, in 17). rev-vdW-DF2 did so by 21% and 13%. In 70 random cases, two searches that were at least as thorough as this one differed by over 0.05 eV in five (by up to 1.2 eV, or about 50%), and in a sixth only one of them found a minimum with the molecule whole. So a lower structure is missed in a few per cent or more. In 25 cases, 1.3 to 2 times the area moved the energy by 0.02 eV on average (1%), and 0.19 at most. On ten metallic faces two more held layers moved CO's and O's energies by 0.06 eV on average (2%), and by 0.13 at most.", "notes": ["This four-layer slab takes a slight (2×1) distortion, which is calculated and not a measured one.", "The energies here count from a higher, metastable form."], "doubts": ["Some of these results are doubtful; see the notes after them."], "adsorption_energy_eV": {"r²SCAN+rVV10": -2.95, "rev-vdW-DF2": -2.78, "vdW-DF2": null, "optB88-vdW": null}, "why_null": {"vdW-DF2": "The slab doesn't keep its form in that functional, where atoms of the clean one moved by up to 1.0 Å.", "optB88-vdW": "The slab doesn't keep its form in that functional, where atoms of the clean one moved by up to 1.2 Å."}, "agreement": "The 2 functionals agree on the sign. They span 0.17 eV, or 6% of r²SCAN+rVV10's value.", "in_r²SCAN+rVV10": {"geometry": {"about": "A bond here is a distance within 0.4 Å of the sum of two covalent radii, or 0.3 Å with H.", "binding": "2 of its N are each bonded to 1 Ti of the surface; its Ti is bonded to 2 Si of the surface.", "bonds_to_the_surface": {"adsorbate N (which had bonds to 2 C and 1 Ti) to surface Ti": {"ang": [2.08, 2.08], "bond_index_ICOBI": [0.59, 0.58]}, "adsorbate Ti (which had bonds to 4 N) to surface Si": {"ang": [2.7, 2.73], "bond_index_ICOBI": [0.4, 0.4]}}, "height_of_its_lowest_N_over_the_outermost_Si_and_Ti_ang": 2.27, "its_most_changed_bonds_free_and_adsorbed_ang": {"Ti–N": [[1.913, 2.325], [1.913, 2.316], [1.913, 1.96], [1.913, 1.956]], "C–N": [[1.442, 1.468], [1.442, 1.468], [1.447, 1.472], [1.447, 1.472]]}, "largest_move_in_the_slab_but_for_H_ang": {"Si": 0.24}, "shortest_distance_to_its_periodic_images_ang": 4.35}, "parts_of_the_energy_eV": {"straining_the_slab": 0.47, "straining_the_adsorbate": 4.0, "between_its_periodic_images_without_the_slab": -0.01, "joining_the_two_in_those_shapes": -7.41}, "rVV10's_term_within_the_whole_eV": -1.06, "bader_charges_e": {"net_on_the_adsorbate's_atoms": -0.43, "at_its_closest_bonds_before_and_after": {"adsorbate N (which had bonds to 2 C and 1 Ti)": [-1.22, -1.24], "surface Ti": [1.23, 1.43], "adsorbate Ti (which had bonds to 4 N)": [2.07, 1.89], "surface Si": [-0.58, -0.73]}}, "dipole_of_the_free_adsorbate_debye": 0.01, "work_function_clean_and_covered_eV": [3.84, 3.22], "d_band_centre_of_the_clean_site_from_the_fermi_level_eV": {"Ti": 0.96}, "other_relaxed_structures": [{"binding": "2 of its N are each bonded to 1 Ti of the surface; its Ti is bonded to 2 Si of the surface.", "closest_bonds": ["adsorbate N (which had bonds to 2 C and 1 Ti) to surface Ti, 2.08 Å", "adsorbate N (which had bonds to 2 C and 1 Ti) to surface Ti, 2.08 Å"], "energy_from_the_same_zero_eV": -2.85}], "structure": {"about": "In Å, from the slab's nearest atom, with z along the outward normal.", "cell_ang": [[12.547, 0.0, 0.0], [-1.763, 12.492, 0.0], [0.0, 0.0, 30.0]], "adsorbate": ["Ti -0.50 -2.29 2.19", "C -0.04 -5.39 2.76", "N -1.04 -4.54 2.08", "C -2.32 -4.86 2.71", "H -0.10 -5.26 3.84", "H -0.24 -6.45 2.55", "H 0.97 -5.16 2.43", "H -2.53 -5.94 2.63", "H -3.15 -4.33 2.24", "H -2.31 -4.60 3.78", "C 2.52 -2.73 3.00", "N 1.10 -2.68 3.25", "C 0.87 -3.06 4.64", "H 2.89 -3.77 3.04", "H 2.75 -2.32 2.01", "H 3.09 -2.15 3.73", "H -0.19 -3.26 4.83", "H 1.20 -2.27 5.34", "H 1.42 -3.97 4.89", "C 1.36 0.27 2.70", "N 0.07 -0.04 2.08", "C -0.91 0.83 2.76", "H 2.18 -0.28 2.23", "H 1.35 0.01 3.77", "H 1.59 1.35 2.61", "H -1.92 0.60 2.44", "H -0.84 0.70 3.84", "H -0.70 1.88 2.54", "C -1.99 -1.47 4.55", "N -2.15 -1.88 3.17", "C -3.56 -1.84 2.85", "H -0.94 -1.28 4.80", "H -2.54 -0.54 4.75", "H -2.37 -2.23 5.25", "H -3.75 -2.33 1.89", "H -4.16 -2.38 3.60", "H -3.93 -0.80 2.82"], "nearest_atoms_of_the_slab": ["Ti 0.00 0.00 0.00", "Ti -0.94 -4.60 0.00", "Ti -4.60 -1.52 -0.22", "Ti 3.68 -3.10 -0.23", "Si 2.81 -0.69 -0.29", "Si -3.73 -3.93 -0.30", "Si -1.82 -2.00 -0.15", "Si 0.89 -2.61 -0.13", "Si -2.82 0.57 -0.26", "Si 1.90 -5.18 -0.25", "Si -0.82 2.51 -0.24", "Si -0.10 -7.12 -0.24", "Si 1.74 2.34 -0.24", "Si -2.67 -6.95 -0.24", "Si -6.25 -3.85 -0.20", "Si 5.33 -0.76 -0.20", "Ti -5.35 -6.27 -0.23", "Si -5.41 1.19 -0.13", "Ti 4.42 1.66 -0.23"]}}, "as_the_other_functionals_relaxed_it": {"rev-vdW-DF2": {"lattice_longer_by_percent": 0.6, "bond_from_its_N_to_Ti_ang": 2.08}}, "orbital_levels_from_the_vacuum_eV": {"about": "An empty level within 1.2 eV of the vacuum is left out.", "r²SCAN+rVV10": {"free_adsorbate": {"highest_filled": -4.76, "lowest_empty": -1.29}}}, "notes_on_the_results": {"doubts": ["It counts as whole, but has 2 Ti–N bonds stretched by over 18%, and so has gone part of the way to a reaction."]}, "runs_below": "They are those on the slab with its adsorbate, and any that ran out of memory. The references' had like inputs, and are left out with their warnings. The first steps were stopped after six on purpose, which the DFT code can call a failure.", "run_times": ["run in the DFT code that needed more memory: 79 s on 8 vCPUs (AMD EPYC).", "relaxations with a learned potential, and not DFT (133 atoms): 52 s on one shared H100.", "search for poses with the learned potential PET-MAD-S 1.6.0 and D3 (133 atoms): 2,553 s on 16 vCPUs (AMD EPYC).", "r²SCAN+rVV10 first steps from several poses in the DFT code, 3 runs (133 atoms): 688 to 1,602 s each on 8 vCPUs (AMD EPYC).", "r²SCAN+rVV10 relaxation, 4 runs (133 atoms): 526 to 1,231 s each on 8 vCPUs (AMD EPYC).", "r²SCAN+rVV10 single point (133 atoms): 1,885 s on 32 vCPUs (Intel Xeon).", "r²SCAN+rVV10 single point (133 atoms): 343 s on 16 vCPUs (AMD EPYC).", "rev-vdW-DF2 relaxation (133 atoms): 362 s on 8 vCPUs (AMD EPYC).", "rev-vdW-DF2 single point (133 atoms): 108 s on 16 vCPUs (AMD EPYC).", "vdW-DF2 relaxation (133 atoms): 1,092 s on 8 vCPUs (AMD EPYC).", "vdW-DF2 single point (133 atoms): 138 s on 16 vCPUs (AMD EPYC).", "optB88-vdW relaxation (133 atoms): 1,603 s on 8 vCPUs (AMD EPYC).", "optB88-vdW single point (133 atoms): 85 s on 16 vCPUs (AMD EPYC)."]}